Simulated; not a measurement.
{"compound": "Ga(C6H15N)Cl3", "formula": "C6H15Cl3GaN", "g_per_mol": 277.3, "ligands_with_charges_guessed_from_their_bond_lengths": {"C6H15N": "CCN(CC)CC, bound by 1 N in the start", "Cl": "[Cl-], bound by 1 Cl in the start"}, "crystal": "This packing is hypothetical. The start is the measured structure of Al(C6H15N)Cl3 (at 123 K, Alexey Y. Timoshkin et al., 2012, doi:10.1021/ic301507c; COD 4330866), with its Al replaced by Ga. A real crystal of the compound, if there is one, may pack or join in another way, which would probably make it less volatile. Some of its sites were disordered, and only one of each was kept. As it's used here, it's in Pna2_1 and is made of molecules, with 4 C6H15Cl3GaN in a primitive cell.", "method": "Plane-wave PAW DFT in VASP 6.6.1, at 520 eV, without spin–orbit coupling. rev-vdW-DF2 relaxed the crystal, with its cell and in its starting symmetry unless a mode at Γ proved clearly unstable, and the free molecule. r²SCAN-D4, r²SCAN+rVV10 and, in all but the dearest crystals, PBE0-D4 are single points on those structures. The compound is taken to stay this crystal and to evaporate whole: melting, other crystal forms, the loss of a ligand and decomposition weren't calculated, so a value doesn't show that it can be sublimed. Each molecule is in a cube that keeps it over 9 Å from its images, with a dipole correction. The crystal's k-mesh is 2×2×2 for its energies, in a primitive cell of 7.2×11.8×13.0 Å, and repeats over at least 10.5 Å for its relaxation. PBE0's exact exchange is cut off at 7 Å in both phases. No larger or smaller molecule was tried in the vapour. Its vibrations weren't calculated, so it has no vapour pressure, and the crystal's stability is untested.", "known_errors": ["In a check against measurements, rev-vdW-DF2 met our marks for enthalpies and temperatures, but missed our mark for changes between like compounds. They're mostly halides, carbonyls, cyclopentadienyls and β-diketonates, with no amide or alkoxide. Some vibrations, single points and gases' shapes were redone after its first scores.", "On 69 measured crystals the enthalpy's mean error was 13% in rev-vdW-DF2, 13% in r²SCAN-D4, 19% in r²SCAN+rVV10 and 11% in PBE0-D4, with biases of +8%, +3%, +17% and +3%. Part of that is the measurements', as two of one compound differ by 13% on average, in the 39 that have several. In rev-vdW-DF2 the change between 92 like pairs was off by 14 kJ/mol (81% of its mean size), with the right sign in 40 of the 53 changes of 10 kJ/mol or more.", "On 29, the kelvins at which a measured pressure is reached were off by 8%, 12%, 8% and 12%, in that order of methods, and the pressures by a mean 1.0, 1.6, 1.0 and 1.7 powers of ten. For the 16 metal-organics, hypothetical packings included, log10 of the calculated pressure over the measured one averaged +1.2, +1.9, +0.1 and +2.4, and 9 M(acac)3's entropies of sublimation were 12 to 20% too high, which r²SCAN+rVV10's high enthalpies offset.", "Hypothetical packings were off by 24% in 25 enthalpies and 15% in 6 temperatures, in rev-vdW-DF2. The worst temperature, ZrBr4's, was off by -44%.", "A second DFT program, our DFT code, repeated 44 early crystals' static energies on the same structures. It differed by a mean 1.5% in r²SCAN+rVV10, but was always lower in rev-vdW-DF2: by 4 to 7% for compounds with carbon, and by up to 18% for halides.", "In small crystals, 680 eV (six tested) or finer grids (five) moved the static energies by 0.6% at most. Another 3 Å on the least vacuum and the mesh's least repeat (eleven) moved them by up to 0.3%, or 2% in SbI3. A larger cell for the vibrations moved six crystals' entropies by up to 1.6%, and their lowest optical modes by up to 7%, but in 39 whose first cell had forces of over 0.04 eV/Å it moved the entropy by up to 6%, and in 17 of those a low mode by 10 to 58%. ", "For a random 30 early molecules of over 35 atoms, a longer search of the gas's shapes, from another seed, gained at most 0.6 kJ/mol (0.3% of the static energy). "], "spin": {"net_unpaired_electrons": "0", "about": "No other spin of the crystal's own molecule was calculated."}, "sublimation": [{"change": "Ga(C6H15N)Cl3, crystal → Ga(C6H15N)Cl3, gas", "static_energy_kJ_per_mol": {"rev-vdW-DF2": 113.0, "r²SCAN-D4": 103.6, "r²SCAN+rVV10": 114.4, "PBE0-D4": 104.9, "range": "10.8 kJ/mol, 10% of their mean size"}, "enthalpy_at_298_K_kJ_per_mol_guessed_as_2RT_less": {"rev-vdW-DF2": 108.1, "r²SCAN-D4": 98.7, "r²SCAN+rVV10": 109.4, "PBE0-D4": 99.9, "range": "10.7 kJ/mol, 10% of their mean size"}}], "parts_of_the_first_static_energy_kJ_per_mol": {"parting_the_rigid_molecules_in_rev-vdW-DF2": 117.5, "their_relaxing_in_the_gas_in_rev-vdW-DF2": -4.5, "the_D4_term_of_r²SCAN-D4": 51.4, "the_D4_term_of_PBE0-D4": 87.9}, "in_rev-vdW-DF2": {"mean_bonds_Å": {"relaxed_crystal": {"Ga–Cl": 2.191, "Ga–N": 2.05}, "gas": {"Ga–Cl": 2.176, "Ga–N": 2.099}}, "crystal": {"density_g_per_cm3": 1.67, "short_contacts_between_molecules_Å": {"Cl···H": 2.73, "C···H": 2.83, "H···H": 2.31, "Ga···C": 4.14}, "space_group": "Pna2_1", "hall_symbol": "P 2c -2n", "cell_Å_and_degrees": [13.041, 7.157, 11.816, 90.0, 90.0, 90.0], "fractional_sites": "Ga 0.1482 0.6719 0.6397; Cl 0.0043 0.7697 0.7155; Cl 0.2434 0.9111 0.5919; Cl 0.2309 0.4877 0.7562; N 0.1095 0.5244 0.4972; C 0.0191 0.7988 0.4023; C 0.2936 0.4460 0.4419; C 0.0032 0.2857 0.6057; C 0.1048 0.6553 0.3970; C 0.1878 0.3739 0.4732; C 0.0058 0.4342 0.5138; H 0.0306 0.9002 0.3334; H 0.0197 0.8774 0.4824; H 0.9426 0.7364 0.3913; H 0.3445 0.3244 0.4326; H 0.3261 0.5370 0.5080; H 0.2947 0.5209 0.3606; H 0.9227 0.2477 0.6220; H 0.0356 0.3374 0.6859; H 0.0445 0.1574 0.5826; H 0.0974 0.5664 0.3210; H 0.1790 0.7270 0.3927; H 0.1928 0.2862 0.5492; H 0.1562 0.2872 0.4040; H 0.9515 0.5461 0.5346; H 0.9839 0.3751 0.4308"}, "gas": {"Ga(C6H15N)Cl3": {"search": "The learned potential OrbMol-v2 relaxed 24 shaken starts, with any groups turned, and no other isomer tried. DFT relaxed the shape that it has in the crystal's start, and the potential's lowest. They ended within 0.3 kJ/mol.", "ligand_atoms_at_bonding_distance": "Ga has 3 Cl and 1 N", "dipole_D": 7.26, "structure_Å": "Ga 0.345 -0.461 -0.307; Cl 1.462 -1.494 1.248; Cl 1.626 0.601 -1.710; Cl -1.119 -1.735 -1.291; N -0.765 1.021 0.681; C 1.305 2.224 1.586; C -1.880 1.869 -1.461; C -2.006 -0.647 2.173; C 0.033 2.297 0.754; C -2.047 1.286 -0.065; C -1.096 0.568 2.079; H 1.851 3.169 1.450; H 1.966 1.410 1.256; H 1.110 2.106 2.660; H -2.871 1.890 -1.938; H -1.224 1.251 -2.089; H -1.494 2.897 -1.454; H -2.060 -0.948 3.230; H -1.610 -1.502 1.607; H -3.030 -0.445 1.833; H -0.647 3.075 1.152; H 0.293 2.566 -0.277; H -2.573 0.326 -0.138; H -2.651 1.963 0.569; H -0.142 0.341 2.571; H -1.551 1.435 2.595"}}}, "run_times": ["r²SCAN single point on a molecule, to choose its spin, in VASP (26 atoms): 51 s on 16 vCPUs (AMD EPYC).", "rev-vdW-DF2 relaxation of a crystal and its cell in VASP (104 atoms): 341 s on 16 vCPUs (AMD EPYC).", "single points on a crystal, up to r²SCAN+rVV10, in VASP (104 atoms): 351 s on 16 vCPUs (AMD EPYC).", "single points on a crystal, up to PBE0, in VASP (104 atoms): 1,432 s on 16 vCPUs (AMD EPYC).", "rev-vdW-DF2 single point on a molecule in its crystal's shape, in VASP (26 atoms): 67 s on 16 vCPUs (AMD EPYC).", "a search of a molecule's shapes, with the learned potential OrbMol-v2 (26 atoms): 51 s on 8 vCPUs (AMD EPYC).", "rev-vdW-DF2 relaxation of a molecule in VASP, 2 runs (26 atoms): 191 to 353 s each on 16 vCPUs (AMD EPYC).", "single points on a molecule, up to r²SCAN+rVV10, in VASP (26 atoms): 274 s on 16 vCPUs (AMD EPYC).", "single points on a molecule, up to PBE0, in VASP (26 atoms): 105 s on 16 vCPUs (AMD EPYC)."]}